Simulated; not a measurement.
{"formula": "Al2AsP", "space_group": "P-4m2", "property": "large polarons", "method": {"name": "r²SCAN, by Fröhlich's model and Feynman's solution of it, from the band masses, the Born charges and the vibrations at Γ", "program": "dft", "known_error": "In our tests on six simple semiconductors and halides, the electrons' coupling lay within 20% of the value that follows from measurements in five (listed by Devreese, arXiv:cond-mat/0004497) and was half of it in CuCl (whose measured phonon we took from memory), and holes, edges of d or f bands and compounds of Pb, Bi or Po weren't tested."}, "notes": ["Spin–orbit coupling is left out. Where an edge is made of the levels of As, other than s levels, it can change that carrier's mass severalfold, and the other values change with the mass.", "Masses are in electron masses, at the polar phonons' energy from each band edge, and α is the Fröhlich coupling. The model leaves out short-range forces, which can trap a carrier whatever its α.", "The remaining notes are on the crystal's structure and ground state.", "The gap in r²SCAN is typically 20 to 30% too narrow, by our tests."], "structure": {"cell": {"a": 3.943, "c": 5.578}, "sites": [["Al", "2g", 0, 0.5, 0.2581], ["As", "1a", 0, 0, 0], ["P", "1c", 0.5, 0.5, 0.5]], "relaxed_in": "r²SCAN", "starting_structure": "a calculated one, made by putting other elements into a structure from the Materials Project or the Crystallography Open Database and relaxing it with the learned potential PET-OMat"}, "values": {"electron_frohlich_coupling": 0.239, "electron_polaron_binding_meV": 13, "electron_polaron_mass_m_e": 0.33, "hole_frohlich_coupling": 0.368, "hole_polaron_binding_meV": 21, "hole_polaron_mass_m_e": 0.58, "mean_longitudinal_polar_phonon_meV": 56}, "ground_state": {"method": "r²SCAN", "program": "dft", "energy_above_hull_meV_per_atom": 7, "magnetic_order": "none"}, "notes_on_the_results": {"notes": ["ε∞ is 7.75 and ε₀ is 9.85, and 1/ε∞ − 1/ε₀, as a mean over directions, is 0.0274. The longitudinal polar modes that screen most lie at about 57 meV.", "Electrons, at M: the conductivity mass is 0.32, and α uses ⟨√m⟩² = 0.31. Summed over the polar modes, α is 0.24, and with a mean phonon of 56 meV the length √(ħ/2mω) is 14.8 Å. The polaron is bound by 13.4 meV, and its mass is 0.33.", "Holes, at Γ: the conductivity mass is 0.54, and α uses ⟨√m⟩² = 0.74, over 2 bands. Summed over the polar modes, α is 0.37, and with a mean phonon of 56 meV the length √(ħ/2mω) is 9.6 Å. The polaron is bound by 20.6 meV, and its mass is 0.58. By direction and band, the masses run from about 0.17 to 4.8 or more, so one mass stands for them only roughly.", "Each band within 0.12 eV of an edge is calculated out to 0.4 Å⁻¹ from it, and interpolated smoothly between the calculated directions. The conductivity mass is from the carriers' mean squared speed in those bands, by Boltzmann's weights. Their kT is set to two fifths of the phonons' energy, so that a parabolic band's current would be carried at that energy.", "For the coupling and the range of masses, a band is taken as a parabola in each direction, which understates α and the polaron's mass where it flattens further out. Where it doesn't reach the phonons' energy, the parabola is fitted where it comes nearest to that, and is rough. In the coupling, a split-off band counts by its Boltzmann factor at 300 K, or is left out if it's over 0.04 eV away and flat in some direction. A polaron's mass is the conductivity mass times the factor that Feynman's whole solution gives for the ellipsoid that best fits its band."]}, "run_times": {"this_property": ["r²SCAN DFPT Γ-point phonons, permittivity and Born charges with their ground state (4 atoms, 245 k-points, 700-point k-mesh for the density and further k-points of its own for the field's response): 57 s on 4 vCPUs (AMD EPYC).", "r²SCAN single point with band energies, 3 runs (4 atoms, 96 k-points): from 9 s (bands at 169 k-points) to 10 s (bands at 49 k-points) on 4 vCPUs, summing to 29 s.", "Together these used 5.7 vCPU-minutes."]}}